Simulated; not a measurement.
{"formula": "BiZnO3", "space_group": "R3", "property": "point defect", "of": {"defect": "F on O's site", "site": ["O", "9b", 0.0292, 0.6181, 0.0458]}, "method": {"name": "HSE06 supercell at one k-point, with the atoms held where r²SCAN left them after a search in PBEsol, and corrected for its size", "program": "VASP 6.6.1, with our DFT code for the band gap and the permittivities, and pydefect 0.10.1 for the correction"}, "notes": ["Charges from +1 to −1 were calculated, in a supercell of 60 atoms whose images lie 9.7 Å apart. There, at one mean-value k-point, away from Γ, VASP relaxed twelve defect structures with PBEsol, and then, with r²SCAN, the best at each charge that the defect held. A relaxation stops, often at its first step in the second functional, once it is predicted to gain under 4 meV more in the first or 8 meV in the second, and that gain is counted. One that runs out of steps may have up to 50 meV left. The size correction (after Kumagai and Oba) uses a static permittivity of 24 to 29 by axis. Of two sites it is on the one that is lowest at a charge of +1, by 0.46 eV in PBEsol. Its other charges were started only there, and on another site its levels may differ.", "Only the nearest neighbours are listed, so longer bonds may be left out.", "The remaining notes are on the crystal's structure and ground state.", "The gap of an oxide of Zn, Cd, In or tetravalent Sn in r²SCAN is often half the real one."], "caution": "Some of these results are doubtful; see the notes after them.", "values": {"host_band_gap_eV": 1.47, "stable_charges": null, "transition_levels": [{"charges": "+1/-1", "above_valence_band_eV": null, "below_conduction_band_eV": null}]}, "structure": {"cell": {"a": 5.568, "c": 14.167}, "sites": [["Bi", "3a", 0, 0, 0], ["Bi", "3a", 0, 0, 0.2759], ["Zn", "3a", 0, 0, 0.4895], ["Zn", "3a", 0, 0, 0.771], ["O", "9b", 0.0138, 0.3126, 0.8756], ["O", "9b", 0.0292, 0.6181, 0.0458]], "relaxed_in": "r²SCAN", "starting_structure": "a calculated one from the Alexandria database"}, "ground_state": {"method": "r²SCAN", "program": "our DFT code", "energy_above_hull_meV_per_atom": 116, "magnetic_order": "none"}, "notes_on_the_results": {"notes": ["VASP then ran HSE06 on two of the defect's structures and on the perfect cell, with the atoms held. Those are the states that were stable in r²SCAN or might become so, and the hybrid hasn't tested any other charge. The valence-band top is the perfect cell's highest level, moved by r²SCAN's step from its k-point to the true top, and the gap of 1.5 eV is HSE06's by our DFT code. These values leave out spin–orbit coupling, which hardly changes the ground state's gap.", "As the Fermi level rises through the gap, the defect's charge seems to go from +1 to −1. (+1/−1) isn't settled: at a charge of 0, not every starting structure settled in the search for a distortion that traps its electron. Whatever that state's energy, the charges +1 and −1 cross 0.92 eV above the valence-band top and 0.55 eV below the conduction-band bottom, so the donor level is at least that deep. The charge of −1 may not be stable at all, since the state at a charge of 0 may lie lower.", "Counting from the valence-band top, the study from r²SCAN's energies, in the same gap, has (+1/−1) unsettled at 0.93 eV.", "At a charge of +1, it has 2 Zn at 2.07 to 2.49 Å and 2 Bi at 2.31 to 2.49 Å, where O had 2 Zn at 2.02 to 2.22 Å and 2 Bi at 2.15 to 2.31 Å, and lies 0.3 Å off the site. At a charge of −1, it has 2 Zn at 2.03 to 2.45 Å and 2 Bi at 2.46 to 2.49 Å, where O had 2 Zn at 2.02 to 2.22 Å and 2 Bi at 2.15 to 2.31 Å, and lies 0.4 Å off the site.", "Not every starting structure settled in the search for a distortion that traps an electron at a charge of +1, so a lower state at a charge of 0 may have been missed.", "The remaining notes are on the crystal's structure and ground state.", "Another structure of this formula, one from the Materials Project in space group P2_1/c, lies 21 meV per atom below the crystal."], "on_the_method": {"known_error": "Twenty donors' levels were 0.13 eV from measured ones on average, but the eight deeper than 0.1 eV were 0.3 off and the worst 1.2."}}, "run_times": {"this_property": ["Our DFT code, r²SCAN single point (10 atoms, 4×4×4 k-mesh): 6 s on 4 vCPUs (Intel Xeon 6975P-C).", "Our DFT code, HSE06 single point with band energies (10 atoms, 5×5×5 k-mesh, bands at 2 k-points): 54 s on 16 vCPUs (AMD EPYC).", "Our DFT code, r²SCAN single point with band energies (10 atoms, 196 k-points, bands at 4 k-points): 9 s on 4 vCPUs (AMD EPYC).", "Our DFT code, r²SCAN DFPT Γ-point phonons, permittivity and Born charges with their ground state (10 atoms, 6×6×6 k-mesh, further k-points of its own for the field's response): 31 s on 16 vCPUs (AMD EPYC).", "pydefect, finite-size charge corrections, 13 runs: 2 s each on 4 vCPUs, summing to 26 s.", "Its runs, timed or not, include those on the perfect crystal, and the semilocal search for the defect's structures."]}}